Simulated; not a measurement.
{"title": "On ScF₃(100) at its fivefold site, one Sc atom takes 2 Me₂amd in exchange for the surface's halide", "sort": "ligand exchange", "process": "A model of a step in thermal atomic layer etching. Materials and reagents are varied systematically, so this pair needn't be a known or workable etch.", "surface": "ScF₃(100) at its fivefold site. The reacting atom is one of the top Sc atoms, chosen for its low coordination. It starts with 5 F as neighbours, of which no F is terminal.", "notation": "Each energy is that of its equation's right side less the left, so it's negative where energy is released. What isn't in square brackets is a gas. Me₂amd is N,N'-dimethylacetamidinate.", "series": [{"series": "On fluorides and fluorinated surfaces, a metal atom takes 2 Me₂amd in exchange for the surface's halide", "what_changes": "the surface", "here": "ScF₃(100) at its fivefold site"}, {"series": "On ScF₃(100) at its fivefold site, one Sc atom takes 2 of an anionic ligand in exchange for the surface's halide", "what_changes": "the ligand", "here": "Me₂amd"}, {"series": "On ScF₃(100) at its fivefold site, one Sc atom takes one Me₂amd after another", "what_changes": "their number", "here": 2}], "method": {"slab": "The slab was cut from the crystal, at r²SCAN+rVV10's lattice, as a stoichiometric and nonpolar one whose ending the learned potential PET-MAD chose. Both its sides were relaxed in r²SCAN+rVV10 before its lowest atoms were held. For this record DFT relaxed all but the 35 held atoms of the slab's 120 (Sc₃₀F₉₀), in a periodic cell of 12.72 by 12.72 Å at 90° (1.62 nm²) that is 32.5 Å high.", "dft": "Plane-wave PAW DFT in our DFT code, with a cutoff of 570 eV (around which the plane waves fade out), the Γ point alone, Gaussian smearing of 0.02 eV and a dipole correction. Each gas is one molecule in a box, at the same cutoff. Structures were converged on r²SCAN+rVV10's own forces, to 0.03 eV/Å unless a doubt says otherwise, by our optimiser, in which a learned potential only chooses the next point. Each energy is then a single point with a search for lower electronic states, magnetic ones included. The values in HSE06-D3(BJ), rev-vdW-DF2, RPBE and ωB97M-V are such single points on r²SCAN+rVV10's structures, and not those methods' own minima or saddles. RPBE has no dispersion term, so can put a state that dispersion binds, as it does a large adsorbed molecule, far too high.", "search": "Each changed surface was searched with the potential PET-MAD-S 1.6, learned from r²SCAN without spin, with D3(BJ) added, in 144 to 528 relaxations from random starts, short hot dynamics, ligands placed anew and hops of anions. Only forms in which every ligand is whole and bonded to the reacting atom, and no other metal atom has moved by over 1.6 Å, were counted. Those counts include a deeper search, from new starts and with more moves of anions, for the surface with 2 Me₂amd on its Sc atom and 2 F fewer and the surface without its Sc atom and 3 F. The vacancy was also searched without the limit on moves. More starts were then made from these states' forms and their relatives' (with other ligands, or more or fewer, on this slab or a like one), and most were first relaxed and ranked with a second learned potential. Such a start led DFT to the given form of [the surface without its Sc atom and 3 F] and [the surface without its Sc atom and 3 F, with its other metal atoms free to change sites]. This record's counts and times leave out that ranking, and the starts that weren't kept. Molecules' shapes and spins were searched with the learned potential OrbMol-v2. DFT relaxed the lowest one or few of each, and its own lowest is given. A lower form may exist.", "crystal": "The bulk crystal is ScF₃ in the space group Pm-3m, relaxed in r²SCAN+rVV10, with a 5×5×5 mesh of k-points."}, "known_errors": ["This sort missed our check against the temperatures at which chlorosilanes and TiCl₄ begin to etch fluoride powders, which tests only an order. Over 17 cases, the energy of an atom's whole removal from one flat face in r²SCAN+rVV10 put 28 of 38 like pairs (74%) in the measured order, where the mark was 75% and chance gives 50%. Those cases rest on seven slabs, and no other ligand or sort of surface was tested.", "A search with twice the effort and another seed led DFT to a form of one of the changed surfaces over 0.1 eV lower in 11 of 46 repeated cases (by up to 1.33 eV). Those repeats were made without any deeper search. On halides, slabs with 1.5 to 2.1 times the atoms changed 12 cases' energies by 0.076 eV on average (2.1% of their mean size), and by at most 0.22. VASP, on the same structures and where it found the same total moments, changed 26 cases' energies by 0.035 eV on average (1.3% of their mean size), and by at most 0.18. A finer k-mesh changed 24 cases' energies by 0.007 eV on average (0.2% of their mean size), and by at most 0.08.", "With two or more ligands on the atom, one search alone can miss a far lower form. ", "Molecules and crystals passed our check of the changes between like cases, against measured or tabulated enthalpies, which include the vibrations that these energies lack. r²SCAN+rVV10's mean errors, with their shares of the enthalpies' mean size, were 0.17 eV (5%) for 19 sublimations of halides, 0.10 eV (9%) for 13 gaseous dimers and adducts, 0.31 eV (33%) for 9 gas reactions that each exchange two to four F for Cl (half of it from InF₃ alone) and 0.33 eV (35%) for 4 reactions that form gaseous acetylacetonates. In the first two groups its values mostly lie above the enthalpies. On r²SCAN+rVV10's structures the four shares were 4, 8, 50 and 52% in HSE06-D3(BJ); 11, 10, 39 and 46% in rev-vdW-DF2; 43, 42, 41 and 53% in RPBE; 4, 5, 35 and 24% in ωB97M-V.", "Energies are electronic ones, extrapolated to no smearing, with no zero-point, thermal or entropy terms and no spin–orbit coupling. They hold for this slab and coverage, and the slab's size wasn't varied for this case.", "These are differences between minima. No barrier was calculated, nor any decomposition of the ligands, and each gas is the one written molecule, though some would condense or form larger ones."], "doubts": ["Some of these results are doubtful; see the notes after them."], "values": [{"quantity": "energy to take up the last ligand from its acid", "definition": "[the surface with 1 Me₂amd on its Sc atom and 1 F fewer] + H(Me₂amd) → [the surface with 2 Me₂amd on its Sc atom and 2 F fewer] + HF", "eV": {"r²SCAN+rVV10": 1.4, "HSE06-D3(BJ)": 1.44, "rev-vdW-DF2": 1.49, "RPBE": 2.52, "ωB97M-V": 1.35}, "agreement": "The 4 methods with dispersion agree on the sign, and span 0.14 eV, or 10% of r²SCAN+rVV10's value. RPBE, without dispersion, has the same sign as r²SCAN+rVV10."}, {"quantity": "energy for the atom to leave with its ligands", "definition": "[the surface with 2 Me₂amd on its Sc atom and 2 F fewer] → [the surface without its Sc atom and 3 F] + ScF(Me₂amd)₂", "eV": {"r²SCAN+rVV10": 4.28, "HSE06-D3(BJ)": 4.59, "rev-vdW-DF2": 3.85, "RPBE": 2.2, "ωB97M-V": 4.36}, "agreement": "The 4 methods with dispersion agree on the sign, and span 0.74 eV, or 17% of r²SCAN+rVV10's value. RPBE, without dispersion, has the same sign as r²SCAN+rVV10."}, {"quantity": "energy for the atom to leave as its plain halide", "definition": "[the starting surface] → [the surface without its Sc atom and 3 F] + ScF₃", "eV": {"r²SCAN+rVV10": 5.04, "HSE06-D3(BJ)": 5.53, "rev-vdW-DF2": 4.78, "RPBE": 4.57, "ωB97M-V": 5.09}, "agreement": "The 4 methods with dispersion agree on the sign, and span 0.75 eV, or 15% of r²SCAN+rVV10's value. RPBE, without dispersion, has the same sign as r²SCAN+rVV10."}, {"quantity": "energy of the whole removal from this site", "definition": "[the starting surface] + 2 H(Me₂amd) → [the surface without its Sc atom and 3 F] + ScF(Me₂amd)₂ + 2 HF", "eV": {"r²SCAN+rVV10": 5.45, "HSE06-D3(BJ)": 5.8, "rev-vdW-DF2": 5.27, "RPBE": 5.41, "ωB97M-V": 5.45}, "agreement": "The 4 methods with dispersion agree on the sign, and span 0.53 eV, or 10% of r²SCAN+rVV10's value. RPBE, without dispersion, has the same sign as r²SCAN+rVV10."}, {"quantity": "energy of the vacancy's healing", "definition": "[the surface without its Sc atom and 3 F] → [the surface without its Sc atom and 3 F, with its other metal atoms free to change sites]", "eV": {"r²SCAN+rVV10": -0.47, "HSE06-D3(BJ)": -0.46, "rev-vdW-DF2": -0.44, "ωB97M-V": -0.5}}, {"quantity": "energy of the whole removal from the bulk crystal", "definition": "[one Sc atom's share of the bulk crystal] + 2 H(Me₂amd) → ScF(Me₂amd)₂ + 2 HF", "eV": {"r²SCAN+rVV10": 4.18, "HSE06-D3(BJ)": 3.97, "rev-vdW-DF2": 3.76, "RPBE": 3.32, "ωB97M-V": 4.15}, "agreement": "The 4 methods with dispersion agree on the sign, and span 0.42 eV, or 10% of r²SCAN+rVV10's value. RPBE, without dispersion, has the same sign as r²SCAN+rVV10."}], "notes": ["In the search for the surface with 2 Me₂amd on its Sc atom and 2 F fewer, the learned potential met a form 1.25 eV below its own lowest, in which a ligand was no longer bonded to the reacting atom, and which DFT didn't calculate. That form was passed over, so the state may be metastable.", "The energies of leaving and removal are to the vacancy at the atom's own site. Adding the energy of healing gives them once its neighbours have moved. The healed form includes a wider rearrangement of the slab."], "states": {"about": "All of these are r²SCAN+rVV10's, unless a key names another method. An atom's number is its place in the cell, and a bonded neighbour is any atom within about 1.3 times the sum of the covalent radii. A slab's gap and edges are those of the whole thin slab at its k-points, surface states and underside included, so they aren't the material's own. Where a molecule has no bound empty level, its LUMO is a state of its box. The dipole is the whole cell's, and is positive where its positive end is on top. Numbers differ from state to state. Positions are those of the reacting atom, its ligands and their bonded neighbours, or of the atoms around a vacancy, with the vacuum along +z.", "each": [{"state": "the starting surface", "formula": "Sc₃₀F₉₀", "bonded_neighbours_Å": {"Sc23": "F70 1.92, F97 1.98, F98 1.99, F99 1.99, F92 1.99"}, "bonds_that_tie_it_to_the_surface_Å": {"Sc23": [1.92, 1.98, 1.99, 1.99, 1.99]}, "bader_charges_e": {"Sc23": 2.27}, "gap_eV": {"r²SCAN+rVV10": 5.96, "HSE06-D3(BJ)": 7.66}, "band_edges_from_the_vacuum_eV": {"r²SCAN+rVV10": {"highest_filled": -10.08, "lowest_empty": -4.12}, "HSE06-D3(BJ)": {"highest_filled": -11.18, "lowest_empty": -3.52}}, "dipole_e_Å": 0.01, "positions_Å": "Sc23 8.91 1.27 15.91; F70 8.82 1.41 13.99; F92 10.78 0.63 16.08; F97 9.55 3.12 16.28; F98 7.06 1.87 16.30; F99 8.31 -0.61 16.11"}, {"state": "the surface with 1 Me₂amd on its Sc atom and 1 F fewer", "formula": "Sc₃₀C₄H₉N₂F₈₉", "other_starts_relaxed_by_dft_lie_higher_by_eV": [0.05, 0.19], "bonded_neighbours_Å": {"Sc23": "F99 2.03, F97 2.03, F70 2.03, F92 2.04, F98 2.05, N124 2.16"}, "bonds_that_tie_it_to_the_surface_Å": {"Sc23": [2.03, 2.03, 2.03, 2.04, 2.05]}, "ligands'_bonds_to_metal_atoms_Å": ["Me₂amd: N120–Sc30 2.11, N124–Sc23 2.16"], "rise_from_its_starting_place_Å": 0.09, "bader_charges_e": {"Sc23": 2.25, "N120": -1.29, "N124": -1.31, "sum over the ligands": -0.54}, "gap_eV": {"r²SCAN+rVV10": 3.03, "HSE06-D3(BJ)": 4.21}, "dipole_e_Å": 1.04}, {"state": "the surface with 2 Me₂amd on its Sc atom and 2 F fewer", "formula": "Sc₃₀C₈H₁₈N₄F₈₈", "other_starts_relaxed_by_dft_lie_higher_by_eV": [0.04, 0.19], "bonded_neighbours_Å": {"Sc23": "F97 2.05, F99 2.07, F98 2.08, F92 2.09, F70 2.19, N123 2.36, N138 2.39"}, "bonds_that_tie_it_to_the_surface_Å": {"Sc23": [2.05, 2.07, 2.08, 2.09, 2.19]}, "ligands'_bonds_to_metal_atoms_Å": ["Me₂amd: N119–Sc30 2.09, N123–Sc23 2.36", "Me₂amd: N134–Sc26 2.09, N138–Sc23 2.39"], "rise_from_its_starting_place_Å": 0.42, "bader_charges_e": {"Sc23": 2.25, "N119": -1.29, "N123": -1.27, "N134": -1.29, "N138": -1.26, "sum over the ligands": -1.2}, "gap_eV": {"r²SCAN+rVV10": 2.9, "HSE06-D3(BJ)": 4.08}, "band_edges_from_the_vacuum_eV": {"r²SCAN+rVV10": {"highest_filled": -5.22, "lowest_empty": -2.31}, "HSE06-D3(BJ)": {"highest_filled": -5.75, "lowest_empty": -1.67}}, "dipole_e_Å": 1.59, "positions_Å": "Sc23 8.92 1.27 16.33; Sc26 5.21 2.46 16.27; Sc30 12.60 0.05 16.19; F70 8.89 1.32 14.14; F92 10.80 0.63 15.66; F97 9.74 3.14 16.15; F98 7.01 1.86 15.77; F99 8.12 -0.63 16.11; N119 12.11 0.55 18.16; C120 13.29 0.91 18.95; C121 10.99 0.20 18.83; C122 11.15 -0.16 20.29; N123 9.82 0.18 18.23; C124 8.70 -0.34 19.01; H125 13.65 0.10 19.60; H126 14.11 1.14 18.26; H127 13.12 1.80 19.56; H128 11.87 -0.97 20.39; H129 10.22 -0.46 20.76; H130 11.56 0.70 20.83; H131 7.79 -0.32 18.41; H132 8.84 -1.39 19.30; H133 8.50 0.25 19.91; N134 5.77 2.12 18.25; C135 4.58 1.88 19.06; C136 6.93 2.41 18.89; C137 6.81 2.77 20.36; N138 8.09 2.38 18.27; C139 9.23 2.87 19.05; H140 4.69 1.01 19.71; H141 4.28 2.73 19.68; H142 3.74 1.66 18.40; H143 6.16 3.64 20.48; H144 7.76 2.98 20.83; H145 6.33 1.95 20.90; H146 10.13 2.85 18.43; H147 9.10 3.90 19.38; H148 9.44 2.24 19.92"}, {"state": "H(Me₂amd)", "formula": "C₄H₁₀N₂", "other_starts_relaxed_by_dft_lie_higher_by_eV": [0.05], "bonded_neighbours_Å": {"H1": "N2 1.00"}, "bader_charges_e": {"H1": 0.39, "N6": -1.24}}, {"state": "HF", "formula": "HF", "bonded_neighbours_Å": {"H1": "F2 0.92"}, "bader_charges_e": {"H1": 0.72, "F2": -0.72}}, {"state": "the surface without its Sc atom and 3 F", "formula": "Sc₂₉F₈₇", "other_starts_relaxed_by_dft_lie_higher_by_eV": [0.4, 0.5, 0.62, 0.79], "bonded_neighbours_Å": {"Sc13": "F39 1.91, F69 2.00, F68 2.00, F70 2.00, F61 2.01", "Sc25": "F100 1.99, F109 2.03, F77 2.04, F90 2.04, F99 2.08, F101 2.21", "Sc23": "F97 2.00, F108 2.01, F95 2.02, F71 2.03, F92 2.11, F96 2.16", "Sc24": "F74 1.98, F98 2.00, F94 2.00, F108 2.13, F97 2.13, F99 2.14", "Sc28": "F86 2.00, F105 2.01, F106 2.03, F89 2.04, F109 2.11, F100 2.14", "F95": "Sc23 2.02, Sc22 2.11", "F90": "Sc25 2.04, Sc29 2.09"}, "gap_eV": {"r²SCAN+rVV10": 5.6, "HSE06-D3(BJ)": 7.32}, "dipole_e_Å": 0.18, "positions_Å": "Sc13 8.92 1.25 11.89; Sc23 7.74 -3.77 15.88; Sc24 6.18 -6.68 15.83; Sc25 3.96 2.60 15.89; Sc28 1.01 4.07 15.81; F90 2.55 1.25 15.30; F95 9.05 -5.18 15.27"}, {"state": "ScF(Me₂amd)₂", "formula": "ScC₈H₁₈N₄F", "bonded_neighbours_Å": {"Sc1": "F2 1.85, N18 2.17, N7 2.17, N3 2.18, N22 2.18, C20 2.59, C5 2.59"}, "bader_charges_e": {"Sc1": 2.09, "F2": -0.74, "N3": -1.33, "N7": -1.33, "N18": -1.33, "N22": -1.34}, "homo_lumo_gap_eV": {"r²SCAN+rVV10": 3.68, "HSE06-D3(BJ)": 4.56}, "positions_Å": "Sc1 10.07 10.08 10.91; F2 10.99 11.64 11.29; N3 9.05 9.26 12.65; C4 7.91 9.34 13.51; C5 9.98 8.30 12.79; C6 9.94 7.26 13.86; N7 10.95 8.35 11.88; C8 12.01 7.37 11.89; H9 7.28 10.17 13.18; H10 8.18 9.54 14.56; H11 7.29 8.44 13.50; H12 10.89 7.23 14.39; H13 9.81 6.27 13.41; H14 9.14 7.42 14.57; H15 12.63 7.43 12.80; H16 11.65 6.34 11.81; H17 12.67 7.56 11.04; N18 8.37 10.43 9.59; C19 7.02 10.90 9.46; C20 9.03 9.92 8.54; C21 8.39 9.83 7.19; N22 10.26 9.50 8.81; C23 11.11 8.90 7.81; H24 6.67 11.25 10.43; H25 6.94 11.74 8.76; H26 6.33 10.12 9.12; H27 7.51 9.19 7.23; H28 9.07 9.43 6.44; H29 8.05 10.82 6.87; H30 11.34 9.58 6.99; H31 12.05 8.62 8.27; H32 10.68 7.99 7.38"}, {"state": "ScF₃", "formula": "ScF₃", "bonded_neighbours_Å": {"Sc1": "F3 1.84, F4 1.84, F2 1.84"}, "bader_charges_e": {"Sc1": 2.16, "F4": -0.72}}, {"state": "the surface without its Sc atom and 3 F, with its other metal atoms free to change sites", "formula": "Sc₂₉F₈₇", "other_starts_relaxed_by_dft_lie_higher_by_eV": [0.77, 0.79, 0.99, 1.0, 1.0, 1.1, 1.26], "bonded_neighbours_Å": {"Sc29": "F69 1.92, F96 1.96, F97 2.02, F91 2.02, F95 2.12", "F95": "Sc22 2.11, Sc29 2.12", "F69": "Sc29 1.92, Sc13 2.10", "F97": "Sc29 2.02, Sc23 2.17", "F96": "Sc29 1.96, Sc25 2.12", "F91": "Sc29 2.02, Sc26 2.12", "Sc26": "F81 1.95, F103 2.03, F104 2.04, F98 2.08, F109 2.09, F91 2.12", "Sc21": "F63 1.96, F105 2.04, F93 2.07, F107 2.10, F108 2.10, F92 2.10"}, "gap_eV": {"r²SCAN+rVV10": 5.53, "HSE06-D3(BJ)": 7.13}, "dipole_e_Å": 1.14}]}, "notes_on_the_results": {"doubts": ["In the surface with 2 Me₂amd on its Sc atom and 2 F fewer the ligands come within 2.4 Å of their periodic images, so its energy is that of a crowded layer.", "In the surface without its Sc atom and 3 F, 3 atoms that lay over 6 Å from the site have moved by over 0.9 Å, so its energy includes a wider rearrangement, and may depend on the cell.", "Against the bulk crystal the vacancy costs 1.28 eV in r²SCAN+rVV10 but 1.83 in HSE06-D3(BJ), so its form may be peculiar to the former."]}, "run_times": ["r²SCAN+rVV10 relaxation in our DFT code, with the learned potential PET-MAD choosing the steps, 22 runs (116 to 148 atoms): 44 to 300 s each on 16 vCPUs (AMD EPYC, AMD EPYC 9755, Intel Xeon).", "r²SCAN+rVV10 single point in our DFT code, with a search for lower electronic states, 22 runs (116 to 148 atoms): 87 to 551 s each on 16 vCPUs (AMD EPYC, AMD EPYC 9755, Intel Xeon, Intel Xeon 6975P-C).", "search for low forms with the learned potential PET-MAD and D3(BJ), 5 runs (116 to 148 atoms): 1,313 to 5,237 s each on 16 vCPUs (AMD EPYC, Intel Xeon).", "search for low forms with the learned potential PET-MAD and D3(BJ), 3 runs (116 to 120 atoms): 1,536 to 3,007 s each on 32 vCPUs (AMD EPYC).", "rev-vdW-DF2 single point in our DFT code, with a search for lower electronic states, 5 runs (116 to 148 atoms): 55 to 172 s each on 16 vCPUs (AMD EPYC, AMD EPYC 9755).", "RPBE single point in our DFT code, with a search for lower electronic states, 5 runs (116 to 148 atoms): 38 to 134 s each on 16 vCPUs (AMD EPYC, AMD EPYC 9755, Intel Xeon).", "HSE06-D3(BJ) single point in our DFT code, with a search for lower electronic states, 4 runs (116 to 148 atoms): 18 to 27 s each on one H100.", "ωB97M-V single point in our DFT code, with a search for lower electronic states (120 atoms): 54 s on one H200.", "HSE06-D3(BJ) single point in our DFT code, with a search for lower electronic states (134 atoms): 669 s on 16 vCPUs (AMD EPYC).", "a run of our DFT code that needed more memory (134 atoms): 958 s on 16 vCPUs (AMD EPYC).", "ωB97M-V single point in our DFT code, with a search for lower electronic states, 4 runs (116 to 148 atoms): 52 to 70 s each on one H100.", "search for a molecule's low forms with the learned potential OrbMol-v2, 4 runs (2 to 32 atoms): 13 to 149 s each on 8 vCPUs (AMD EPYC).", "r²SCAN+rVV10 relaxation of a molecule in our DFT code, with the learned potential OrbMol-v2 choosing the steps, 5 runs (2 to 32 atoms): 12 to 89 s each on 16 vCPUs (AMD EPYC, Intel Xeon).", "r²SCAN+rVV10 single point of a molecule in our DFT code, with a search for lower electronic states, 4 runs (2 to 16 atoms): 32 to 47 s each on 8 vCPUs (AMD EPYC).", "rev-vdW-DF2 single point of a molecule in our DFT code, with a search for lower electronic states, 3 runs (2 to 16 atoms): 18 to 47 s each on 8 vCPUs (AMD EPYC).", "RPBE single point of a molecule in our DFT code, with a search for lower electronic states, 3 runs (2 to 16 atoms): 9 to 29 s each on 8 vCPUs (AMD EPYC).", "HSE06-D3(BJ) single point of a molecule in our DFT code, with a search for lower electronic states, 2 runs (16 to 32 atoms): 27 to 285 s each on 16 vCPUs (AMD EPYC, Intel Xeon).", "ωB97M-V single point of a molecule in our DFT code, with a search for lower electronic states, 2 runs (16 to 32 atoms): 129 to 840 s each on 16 vCPUs (AMD EPYC, Intel Xeon).", "HSE06-D3(BJ) single point of a molecule in our DFT code, with a search for lower electronic states, 2 runs (2 to 4 atoms): 19 to 24 s each on 8 vCPUs (AMD EPYC).", "ωB97M-V single point of a molecule in our DFT code, with a search for lower electronic states, 2 runs (2 to 4 atoms): 60 to 66 s each on 8 vCPUs (AMD EPYC).", "r²SCAN+rVV10 single point of a molecule in our DFT code, with a search for lower electronic states (32 atoms): 105 s on 16 vCPUs (Intel Xeon).", "rev-vdW-DF2 single point of a molecule in our DFT code, with a search for lower electronic states (32 atoms): 58 s on 16 vCPUs (AMD EPYC).", "RPBE single point of a molecule in our DFT code, with a search for lower electronic states (32 atoms): 43 s on 16 vCPUs (Intel Xeon).", "r²SCAN+rVV10 single point of the bulk crystal in our DFT code, with a search for lower electronic states (4 atoms): 5 s on 16 vCPUs (AMD EPYC).", "rev-vdW-DF2 single point of the bulk crystal in our DFT code, with a search for lower electronic states (4 atoms): 4 s on 16 vCPUs (AMD EPYC).", "RPBE single point of the bulk crystal in our DFT code, with a search for lower electronic states (4 atoms): 5 s on 16 vCPUs (AMD EPYC).", "HSE06-D3(BJ) single point of the bulk crystal in our DFT code, with a search for lower electronic states (4 atoms): 13 s on one H200.", "ωB97M-V single point of the bulk crystal in our DFT code, with a search for lower electronic states (4 atoms): 16 s on one H200."]}